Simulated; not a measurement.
{"formula": "Ba2Pd4AgBi3", "space_group": "P-4m2", "property": "relaxed structure and formation energy", "method": {"name": "r²SCAN+rVV10", "program": "dft"}, "notes": ["A learned potential took the relaxation's first steps, and DFT finished it. No distortion of lower symmetry was looked for, except any that an order of spins or orbitals brings, so the crystal may be unstable against one.", "The values with spin–orbit coupling rest on a further run, with no atom moved. All the others leave it out. In our tests on four compounds of Pb, formation energies lay 0.12 eV per atom below measured enthalpies on average without the coupling, and 0.03 below with it.", "The hull is built from a list of measured and predicted phases of these elements, in the same method. Most of those were relaxed by a learned potential and then loosely by DFT, which in a few left the potential's cell as it was.", "In our tests the cohesive energies of 22 transition metals missed by 0.4 eV per atom on average, and a compound carries its elements' errors in proportion.", "Without spin–orbit coupling, which lowers free atoms of Tl, Pb, Bi and Po, the cohesive energy is too high.", "The states at the Fermi level are averaged over about 0.1 eV.", "A label such as Pd1 counts that element's sites, in the structure's order.", "The formation energy is relative to bcc Ba, fcc Pd (ferromagnetic in r²SCAN+rVV10, unlike the real metal; the moments lower that metal by about 10 meV per Pd atom), fcc Ag and rhombohedral Bi.", "Our list of phases has no other structure of this formula, so none was compared."], "structure": {"cell": {"a": 4.817, "c": 10.784}, "sites": [["Ba", "2g", 0, 0.5, 0.2506], ["Pd", "1a", 0, 0, 0], ["Pd", "1b", 0.5, 0.5, 0], ["Pd", "2g", 0, 0.5, 0.6214], ["Ag", "1c", 0.5, 0.5, 0.5], ["Bi", "1d", 0, 0, 0.5], ["Bi", "2g", 0, 0.5, 0.8743]], "relaxed_in": "r²SCAN+rVV10", "before_relaxation": {"source": "a calculated one from the Alexandria database", "space_group": "P-4m2", "cell": {"a": 4.889, "c": 10.947}, "sites": [["Ba", "2g", 0, 0.5, 0.2511], ["Pd", "1a", 0, 0, 0], ["Pd", "1b", 0.5, 0.5, 0], ["Pd", "2g", 0, 0.5, 0.6233], ["Ag", "1c", 0.5, 0.5, 0.5], ["Bi", "1d", 0, 0, 0.5], ["Bi", "2g", 0, 0.5, 0.8758]]}}, "values": {"formation_energy_eV_per_atom": -0.622, "energy_above_hull_meV_per_atom": 10, "cohesive_energy_eV_per_atom": 3.93, "band_gap_eV": 0.0, "states_at_fermi_level_per_eV_per_atom": 0.48, "unenhanced_sommerfeld_coefficient_mJ_per_K2_per_mol_of_atoms": 1.12, "density_g_per_cm3": 9.53, "volume_Å3_per_atom": 25.02, "magnetic_order": "none", "formation_energy_with_spin_orbit_eV_per_atom": -0.593, "band_gap_with_spin_orbit_eV": 0.0, "states_at_fermi_level_with_spin_orbit_per_eV_per_atom": 0.46, "dimensions_of_bonding": 3, "is_polar": false, "nearest_neighbours_Å": {"Pd–Bi": 2.73, "Pd–Ag": 2.74, "Ba–Ag": 3.61}, "neighbours": {"Ba": "2 Ag at 3.61 Å, 6 Bi (2 at 3.61 and 4 at 3.66 Å) and 8 Pd (4 at 3.62 and 4 at 3.67 Å) [1 more Bi at 4.06 Å]", "Pd1 and Pd2": "4 Bi at 2.76 Å, 4 Pd at 3.41 Å and 4 Ba at 3.62 Å", "Pd3": "3 Bi (1 at 2.73 and 2 at 2.74 Å), 2 Ag at 2.74 Å and 4 Ba at 3.67 Å", "Ag": "4 Pd at 2.74 Å, 4 Bi at 3.41 Å and 4 Ba at 3.61 Å", "Bi1": "4 Pd at 2.74 Å, 4 Ag at 3.41 Å and 4 Ba at 3.61 Å", "Bi2": "5 Pd (1 at 2.73 and 4 at 2.76 Å) and 4 Ba at 3.66 Å [1 more Ba at 4.06 Å]"}, "lowest_mixture_of_other_formulas": [{"formula": "BaPd2Bi2", "space_group": "P2_1/m", "share_of_atoms": 0.709, "formation_energy_eV_per_atom": -0.706, "structure_is_from": "the Materials Project"}, {"formula": "Ba3Pd7Ag2", "space_group": "R-3m", "share_of_atoms": 0.167, "formation_energy_eV_per_atom": -0.523, "structure_is_from": "Alexandria"}, {"formula": "PdAg3", "space_group": "P4/mmm", "share_of_atoms": 0.074, "formation_energy_eV_per_atom": -0.074, "structure_is_by_analogy": true}, {"formula": "BaAgBi", "space_group": "P6_3/mmc", "share_of_atoms": 0.049, "formation_energy_eV_per_atom": -0.791, "structure_is_from": "the Materials Project"}], "energy_above_that_mixture_meV_per_atom": 10}, "notes_on_the_results": {"notes": ["No lower state came from starting with parallel or opposed spins."], "on_the_method": {"known_error": "On compounds with a large volume per atom in our tests, it missed measured formation enthalpies by 0.06 eV per atom and volumes by 1.7% on average. Its competing phases and elements may have used any of our builds. Put on one zero, their energies agreed within 0.13 meV per atom in nine of ten, but about one magnetic run in fifty ended in another state."}}, "run_times": {"relaxation_and_ground_state": ["The learned potential PET-MAD, first guess at the structure, which DFT may not use (10 atoms): 15 s on 4 vCPUs (AMD EPYC).", "r²SCAN+rVV10 single point, 8 runs (10 atoms): from 15 s (128 k-points, light settings) to 27 s (384 k-points) on 4 vCPUs (AMD EPYC), summing to 2.8 min.", "r²SCAN+rVV10 single point, 2 runs (20 atoms, spin-polarised, light settings): 23 s (64 k-points) and 26 s (75 k-points) on 16 vCPUs (AMD EPYC).", "r²SCAN+rVV10 relaxation (10 atoms, 144 k-points, 4 steps): 13 s on 16 vCPUs (AMD EPYC).", "r²SCAN+rVV10 single point with band energies (10 atoms, 192 k-points, bands at 101 k-points): 16 s on 16 vCPUs (AMD EPYC).", "r²SCAN+rVV10 single point with density of states (10 atoms, 72 k-points, 576-point k-mesh for the density of states): 14 s on 16 vCPUs (AMD EPYC).", "r²SCAN+rVV10+SOC single point with density of states (10 atoms, 72 k-points, 576-point k-mesh for the density of states): 36 s on 16 vCPUs (AMD EPYC).", "Together these used 46 vCPU-minutes."]}}